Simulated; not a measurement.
{"property": "core-level binding energies and their shifts (XPS)", "surface": "β-Si₃N₄(0001) with 6.0 NH₂ and 6.0 NH per nm²", "species": "What this step leaves on the surface.", "step": "Hydrogen abstraction by a radical, on β-Si₃N₄(0001) with 6.0 NH₂ and 6.0 NH per nm²: first SiH₂(NEt₂)₂ binds at N–H and loses NEt₂ as HNEt₂; and in this step the radical H takes a hydrogen from the grafted group's NEt₂", "equation": "N–SiH₂(NEt₂)* + H → N–SiH₂(NEtCHMe)* + H₂", "notation": "A star marks what is bound to the surface. The atoms before a grafted atom count the surface's hydrogens that its ligands have taken, and it may be bonded to more. NEt₂ is diethylamido.", "molecules": ["SiH₂(NEt₂)₂, bis(diethylamino)silane (BDEAS)", "H, hydrogen atom"], "structure_from": "r²SCAN+rVV10 in our DFT code relaxed it, after a search with a learned potential. In that functional the step's energy is -0.66 eV, where a negative one is downhill. That doesn't show that the step occurs, and the product may have lower forms.", "series": ["Core levels after a step on several surfaces: first SiH₂(NEt₂)₂ binds at X–H and loses NEt₂ as HNEt₂; and in this step the radical H takes a hydrogen from the grafted group's NEt₂, changing the surface", "Core levels after a step on β-Si₃N₄(0001) with 6.0 NH₂ and 6.0 NH per nm²: first SiH₂(NEt₂)₂ binds at N–H and loses NEt₂ as HNEt₂; and in this step the radical R takes a hydrogen from the grafted group's NEt₂, changing the radical R"], "slab": "The slab was cut from the bulk crystal, with five atomic planes. Its lowest layers are held at the bulk's places, and their cut bonds are capped with H. Its top was annealed with the learned potential PET-MAD-S 1.6, and r²SCAN+rVV10 then chose among several forms. Here its cell has 46 Si, 70 N, 55 H and 4 C in all, on 1.50 nm², which makes 0.67 of the added species per nm². The crystal's own narrow channels run straight through the slab, to its held back.", "definition": "A binding energy is the energy that takes one electron out of that atom's core shell, with the other electrons relaxed and the nuclei held, as in the main line of an X-ray photoelectron spectrum (XPS). It counts from the clean face's vacuum level, with the substrate's own lines held where they are on the clean face, as spectra are aligned in practice. A measured spectrum counts from the sample's Fermi level, and so lies several eV lower, so it's the distances between the lines here, the substrate's included, that compare with one. A shift is this line less the other, so that a positive one is a higher binding energy. Its initial-state part is the change in the depth of the shell's Kohn–Sham level without a hole, and its final-state part is the rest, which is negative where the hole is better screened. Satellites, multiplets and vibrations are left out.", "method": "Plane-wave PAW DFT in VASP 6.6.1, in r²SCAN, HSE06 and PBEsol, all on that one structure, with a cutoff of 450 eV, real-space projectors, Gaussian smearing of 0.05 eV, the Γ point, and the Coulomb kernel cut off across the vacuum. The PAW files are Si_GW, N_GW, H and C. Each energy is the difference of two self-consistent total energies, with and without the hole (ΔSCF). The hole is spherical and has no spin, and the rest of the core is frozen. The runs are spin-polarised, with the total moment held at 1 μB. The electron leaves the slab. Our own classical correction turns the thin slab, with a hole in every cell, into a thick solid with one hole. It treats the hole as a charge in a layered dielectric (after Komsa and Pasquarello, Phys. Rev. Lett. 110, 095505, 2013), whose permittivity is the slab's own answer to a field in r²SCAN. With a hole the bands' fillings are held, with few or no empty bands, so VASP's warnings of too few bands and of their order are expected. The energy is minimised until a step gains under 3 meV, or for at most 21 steps (twice, if those still gain over 30), in PBEsol from the ground state's orbitals, and then in each other functional from the last one's. That aims at the state which grows out of the ground state, though where the hole pulls an empty level down, electrons can drift into it. Charges are Bader's, from critic2, and count the hole's own. They're only a rough guide to a shift, since a hole makes its atom's basin swell, and the border between two atoms of one element moves easily. So a species' gain of Bader electrons overstates what the hole draws from the slab, most of all where its atom is bonded to the surface. A bond here is a distance within about 0.4 Å of the sum of two covalent radii. For H that is 0.3 Å, so a line's fragment may be named without an H that bridges to the surface.", "scale": "The calculation gives only differences, so each functional is made to match one measured line of each element, which no shift depends on: Si 2p3/2 at 107.1 eV in SiH4 gas (our estimate from the 107.3 eV that Ozaki et al., 2016 give for Si 2p, which we take for the doublet's centre); N 1s at 405.52 eV in NH3 gas (as given by Jana and Herbert, 2023); C 1s at 290.84 eV in CH4 gas (as given by Wang and Chong, 2025).", "known_errors": "Our lab check was on OH, water and small molecules on oxides, half of them on TiO₂. r²SCAN missed 14 measured shifts between two lines of one element in one sample by 0.30 eV on average, or 11% of their mean size (HSE06 by 0.31 eV and PBEsol by 0.29 eV), and by 1.1 at most, and had the right sign in 14 of the 14 of 0.2 eV or more. It missed 4 distances between lines of unlike elements by 0.34 eV on average, or 0.16% (HSE06 by 0.26 eV and PBEsol by 0.53 eV), and by 0.5 at most. That met our own marks. It had no case like this one, with such a species on this sort of substrate, so these values' errors may be larger. On the molecules by which we chose the PAW files, r²SCAN's shifts differed on average from those of all-electron PySCF, whose whole core relaxes, by 0.18 eV for Si (7%; 6 molecules; 0.11 eV in the final-state part alone), 0.04 eV for N (1%; 8 molecules; 0.02 eV in the final-state part alone) and 0.05 eV for C (1%; 10 molecules; 0.03 eV in the final-state part alone). In tests on a few insulators and semiconductors, a line moved by 0.03 eV on average and 0.16 at most with the holes twice as far apart, at the same coverage (21 holes, in PBEsol); by 0.03 eV on average and 0.10 at most with a thicker slab (9 holes, in PBEsol); by 0.01 eV on average and 0.08 at most with a finer k-mesh (15 holes, in PBEsol); by 0.03 eV on average and 0.13 at most with a cutoff of 600 eV and exact projectors (9 holes, in r²SCAN). Between our thin slabs of one compound, the distance of the substrate's own lines from each other varies by up to about 0.4 eV (0.7 in SrTiO₃). No shift of a surface species from a free molecule was checked against measurements, and such a one also has the error of the face's vacuum level. The lines are for this coverage, and include the field of the species in the other cells. In three PBEsol tests outside metals, a quarter of the coverage moved a line by 0.14 to 0.37 eV, or 14 to 27% of the species' change to the vacuum level. A line also depends on its structure: bonds 0.02 Å shorter moved one molecule's Hf 4f by 0.22 eV.", "substrate": {"about": "Its own lines are of a hole on one atom near the clean slab's middle, which is only 4 Å under its outermost atoms, moved by their initial-state shifts to the mean of that element's atoms there.", "binding_energy_eV": {"Si 2p3/2": {"r²SCAN": 104.67, "HSE06": 104.68, "PBEsol": 104.55}, "N 1s": {"r²SCAN": 400.42, "HSE06": 400.44, "PBEsol": 400.55}}, "standard_deviation_of_those_atoms'_levels_in_r²SCAN_eV": {"Si": 0.05, "N": 0.1}, "electronic_permittivity_in_the_slab's_middle_in_r²SCAN": 4.1, "change_of_the_vacuum_level_from_the_clean_face's_in_r²SCAN_eV": 0.29}, "lines": [{"line": "Si 2p3/2", "atom": "Si1", "which_is": "Si in C4H11NSi, bonded to 2 H and N, and to N of the surface", "atoms_like_it_with_itself": 1, "bond_lengths_ang": {"H": [1.49, 1.49], "N": [1.75], "surface N": [1.7]}, "height_over_the_clean_face's_outermost_heavy_atom_ang": 1.6, "binding_energy_eV": {"r²SCAN": 105.14, "HSE06": 105.18, "PBEsol": 105.06}, "shifts": [{"from": "the substrate's own line", "eV": {"r²SCAN": 0.47, "HSE06": 0.5, "PBEsol": 0.51}, "initial-state_part_in_r²SCAN_eV": 0.06, "final-state_part_in_r²SCAN_eV": 0.41}, {"from": "free SiH2(NEt2)2's Si bonded to 2 H and 2 N", "eV": {"r²SCAN": -0.98, "HSE06": -0.98, "PBEsol": -1.0}, "initial-state_part_in_r²SCAN_eV": -0.05, "final-state_part_in_r²SCAN_eV": -0.93}], "in_r²SCAN": {"bader_charge_without_and_with_the_hole_e": [2.87, 2.46], "species'_gain_of_bader_electrons_with_the_hole": 0.34, "correction_for_the_hole's_images_already_included_eV": 2.37}}, {"line": "N 1s", "atom": "N2", "which_is": "N in C4H11NSi, bonded to 2 C and Si", "atoms_like_it_with_itself": 1, "bond_lengths_ang": {"C": [1.4, 1.46], "Si": [1.75]}, "height_over_the_clean_face's_outermost_heavy_atom_ang": 2.3, "binding_energy_eV": {"r²SCAN": 402.91, "HSE06": 402.96, "PBEsol": 403.1}, "shifts": [{"from": "the substrate's own line", "eV": {"r²SCAN": 2.49, "HSE06": 2.52, "PBEsol": 2.55}, "initial-state_part_in_r²SCAN_eV": 1.91, "final-state_part_in_r²SCAN_eV": 0.58}, {"from": "free SiH2(NEt2)2's N bonded to 2 C and Si", "eV": {"r²SCAN": -0.63, "HSE06": -0.62, "PBEsol": -0.61}, "initial-state_part_in_r²SCAN_eV": 0.29, "final-state_part_in_r²SCAN_eV": -0.92}], "in_r²SCAN": {"bader_charge_without_and_with_the_hole_e": [-1.58, -1.36], "species'_gain_of_bader_electrons_with_the_hole": 0.12, "moment_without_and_with_the_hole_muB": [0.11, 0.06], "correction_for_the_hole's_images_already_included_eV": 2.48}}, {"line": "C 1s", "atom": "C3", "which_is": "C in C4H11NSi, bonded to 2 H, N and C", "atoms_like_it_with_itself": 1, "bond_lengths_ang": {"H": [1.09, 1.09], "N": [1.46], "C": [1.52]}, "height_over_the_clean_face's_outermost_heavy_atom_ang": 2.5, "binding_energy_eV": {"r²SCAN": 290.05, "HSE06": 290.09, "PBEsol": 290.06}, "shifts": [{"from": "free SiH2(NEt2)2's C bonded to 2 H, N and C", "eV": {"r²SCAN": -1.11, "HSE06": -1.11, "PBEsol": -1.13}, "initial-state_part_in_r²SCAN_eV": -0.21, "final-state_part_in_r²SCAN_eV": -0.9}], "in_r²SCAN": {"bader_charge_without_and_with_the_hole_e": [0.39, -0.74], "species'_gain_of_bader_electrons_with_the_hole": 0.09, "correction_for_the_hole's_images_already_included_eV": 2.51}}, {"line": "C 1s", "atom": "C4", "which_is": "C in C4H11NSi, bonded to H, N and C", "atoms_like_it_with_itself": 1, "bond_lengths_ang": {"H": [1.08], "N": [1.4], "C": [1.49]}, "height_over_the_clean_face's_outermost_heavy_atom_ang": 3.1, "doubt": "The atom has a moment, so its measured line is split by the hole's spin, and this is only about the mean of those parts.", "binding_energy_eV": {"r²SCAN": 289.12, "HSE06": 289.17, "PBEsol": 289.05}, "shifts": [{"from": "free SiH2(NEt2)2's C bonded to 2 H, N and C", "eV": {"r²SCAN": -2.04, "HSE06": -2.03, "PBEsol": -2.13}, "initial-state_part_in_r²SCAN_eV": -0.75, "final-state_part_in_r²SCAN_eV": -1.29}], "in_r²SCAN": {"bader_charge_without_and_with_the_hole_e": [0.34, -0.63], "species'_gain_of_bader_electrons_with_the_hole": 0.17, "moment_without_and_with_the_hole_muB": [0.4, 0.28], "correction_for_the_hole's_images_already_included_eV": 2.48}}, {"line": "C 1s", "atom": "C5", "which_is": "C in C4H11NSi, bonded to 3 H and C", "atoms_like_it_with_itself": 2, "bond_lengths_ang": {"H": [1.09, 1.09, 1.09], "C": [1.52]}, "height_over_the_clean_face's_outermost_heavy_atom_ang": 3.8, "binding_energy_eV": {"r²SCAN": 289.34, "HSE06": 289.35, "PBEsol": 289.33}, "shifts": [{"from": "free SiH2(NEt2)2's C bonded to 3 H and C", "eV": {"r²SCAN": -0.86, "HSE06": -0.86, "PBEsol": -0.89}, "initial-state_part_in_r²SCAN_eV": -0.21, "final-state_part_in_r²SCAN_eV": -0.65}], "in_r²SCAN": {"bader_charge_without_and_with_the_hole_e": [0.0, -1.09], "species'_gain_of_bader_electrons_with_the_hole": 0.08, "range_of_the_like_atoms'_initial-state_shifts_from_this_one_eV": [0.0, 0.13], "correction_for_the_hole's_images_already_included_eV": 2.65}}, {"line": "N 1s", "atom": "N6", "which_is": "surface N bonded to H and Si, and to Si of the species", "atoms_like_it_with_itself": 1, "bond_lengths_ang": {"H": [1.02], "Si": [1.73], "species Si": [1.7]}, "hydrogen_bonds": ["donated to N, 2.02 Å from the H"], "height_over_the_clean_face's_outermost_heavy_atom_ang": 0.0, "binding_energy_eV": {"r²SCAN": 401.44, "HSE06": 401.46, "PBEsol": 401.52}, "shifts": [{"from": "the substrate's own line", "eV": {"r²SCAN": 1.02, "HSE06": 1.02, "PBEsol": 0.97}, "initial-state_part_in_r²SCAN_eV": 0.6, "final-state_part_in_r²SCAN_eV": 0.42}], "in_r²SCAN": {"bader_charge_without_and_with_the_hole_e": [-2.02, -1.6], "correction_for_the_hole's_images_already_included_eV": 2.19}}], "agreement_of_the_functionals": {"shifts_whose_sign_they_agree_on": 8, "shifts_whose_sign_they_disagree_on": 0, "their_mean_span": "0.04 eV, or 4% of the shifts' mean size"}, "clean_face's_top_atoms'_binding_energies_in_r²SCAN_eV": ["N bonded to 2 H and Si, 0.0 Å deep: 402.16", "Si bonded to 4 N, 1.4 Å deep: 104.83", "N bonded to H and 2 Si, 1.5 Å deep: 400.95", "N bonded to 3 Si, 1.2 Å deep: 400.59", "Si bonded to 4 N, 2.9 Å deep: 104.71", "N bonded to 3 Si, 2.9 Å deep: 400.64"], "structure": {"about": "In Å, with z along the outward normal. The atoms with lines are numbered, and the rest of the species and the slab's nearest atoms follow.", "cell_ang": [[13.158, 0.0, 0.0], [-6.579, 11.395, 0.0], [0.0, 0.0, 24.0]], "atoms": ["Si1 0.00 0.00 0.00", "N2 -1.01 1.19 0.78", "C3 -2.42 0.87 0.97", "C4 -0.45 2.18 1.59", "C5 -2.71 0.13 2.27", "N6 -0.56 -0.46 -1.54", "H 1.34 0.64 0.00", "H 0.08 -1.26 0.80", "C -1.25 3.32 2.10", "H -1.66 3.96 1.30", "H -2.10 3.00 2.71", "H -0.62 3.96 2.72", "H 0.63 2.30 1.49", "H -3.02 1.79 0.92", "H -2.74 0.27 0.12", "H -2.38 0.71 3.13", "H -2.17 -0.82 2.29", "H -3.77 -0.07 2.37", "H -0.73 -1.46 -1.66", "Si -0.99 0.42 -2.96", "H -3.77 -0.47 -1.48", "H -1.87 2.93 -0.73", "H 1.33 2.88 -0.72", "H 1.73 0.03 -2.33", "H 3.59 0.28 -1.38", "H -3.02 1.31 -2.37", "N -0.32 2.00 -2.80", "N -4.76 -0.67 -1.57", "N -2.68 0.63 -3.05", "H 0.45 -2.98 -2.39", "H -5.14 -1.02 -0.70", "N -0.33 -2.88 -3.04", "N -0.57 -0.43 -4.42", "N -2.36 3.27 -1.55", "H -2.99 4.02 -1.34", "N 1.81 3.15 -1.57", "N 2.05 0.67 -3.05", "Si 0.15 -2.00 -4.43", "Si 1.38 2.24 -2.96", "H 2.78 3.35 -1.41", "N 4.20 -0.50 -1.55"]}, "run_times": ["the ground state of a slab in VASP, in PBEsol and then r²SCAN and then HSE06, with its answer to a field (175 atoms): 2,851 s on 16 vCPUs (AMD EPYC).", "a core hole of a slab in VASP, in PBEsol and then r²SCAN and then HSE06, 6 runs (175 atoms): 1,584 to 2,145 s each on 16 vCPUs (AMD EPYC, Intel Xeon)."]}